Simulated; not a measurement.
{"formula": "CaMgAg", "space_group": "P-62m", "property": "Bader charges", "method": {"name": "r²SCAN, with Bader's analysis of the density", "program": "our DFT code", "known_error": "In our tests on over 100 crystals, our DFT code's and VASP's mean charges of an element differed by 0.01 e in the median, and by about 0.3 e at most, in perchlorates, where our DFT code's match a calculation with all the electrons."}, "notes": ["Sites are numbered by element in the order of the structure's list, and are given only where an element's atoms differ by 0.05 e or more.", "A Bader charge is not an oxidation state: in a salt it's usually smaller, and in an alloy it also counts how the atoms share the space.", "Our own script averages the atoms' charges, and gives any maximum of the density on a bond between two like atoms of a non-metal or metalloid to those atoms.", "Electrons between the atoms, as in an electride, count as an atom's unless the density has a maximum there."], "caution": "The crystal's structure or ground state is in some doubt; see the notes after the results.", "values": {"mean_charges_e": {"Ca": 1.34, "Mg": 1.09, "Ag": -2.43}, "charges_of_unlike_sites_e": {"Ag1": -2.9, "Ag2": -2.19}, "mean_basin_volumes_Å3": {"Ca": 15.8, "Mg": 12.4, "Ag": 46.3}}, "structure": {"cell": {"a": 7.651, "c": 4.414}, "sites": [["Ca", "3f", 0.4118, 0, 0], ["Mg", "3g", 0.7574, 0, 0.5], ["Ag", "1a", 0, 0, 0], ["Ag", "2d", "1/3", "2/3", 0.5]], "relaxed_in": "r²SCAN", "starting_structure": "a calculated one from the Open Quantum Materials Database"}, "ground_state": {"method": "r²SCAN", "program": "our DFT code", "energy_above_hull_meV_per_atom": 9, "magnetic_order": "none"}, "notes_on_the_results": {"notes": ["The remaining notes are on the crystal's structure and ground state.", "The crystal lies 9 meV per atom above another structure of this formula, one from OQMD in space group Pnma."]}, "run_times": {"this_property": ["Our DFT code, r²SCAN single point with Bader charges (9 atoms, 588 k-points): 35 s on 4 vCPUs (AMD EPYC)."]}}